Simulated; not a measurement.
{"formula": "C12H14CdN4O7S", "space_group": "Cc", "property": "orbital make-up of the electronic states", "method": {"name": "r²SCAN+rVV10, with Löwdin's projections of the states", "program": "our DFT code", "known_error": "In our tests on 61 crystals, our DFT code and VASP agreed within 0.05 eV on a centre and 1 point on a share nine times in ten, but another choice of orbitals often changes a share by 10 to 60% of itself, and typically moves a centre by 0.1 eV, or by 0.3 for an early metal's d and 0.7 for a metal's p."}, "notes": ["Our DFT code projects the states on free atoms' orbitals, made orthogonal by Löwdin's method, and our own script averages over energy, so counts and shares are approximate.", "A shell's centre is the mean energy of the middle 80% of its filled states, over all its element's atoms, and its marks are the means around their 10% and 90% points. Its count includes its share of the bonds, so a formally empty shell has one too.", "What a shell has below the lowest energy that is counted, as in the 2s bands of N, O and F, is left out, so its count can be short.", "In our tests against measurement (in arXiv:1505.05245 and arXiv:2007.11150), r²SCAN put the d states of Zn and Cd 1.6 to 3.2 eV too high.", "Energies are from the valence-band top, and states are counted down to −12 eV, or −17 for Cd 4d. A shell may have gaps between its marks, so its centre is a mean and needn't be a level. Weight in a distant band can pull a mark far out, and the centre too.", "The shares of the highest filled and the lowest empty state are means over any states that are degenerate with them. Those within 0.3 eV can differ, since a flatter band nearby can outweigh that state.", "The rest of the states lies in shells that aren't named, such as most elements' outer s, or in no orbital, as between the atoms. Most metals' empty p shells aren't projected on, so their neighbours' counts and shares take in part of that weight.", "The remaining notes are on the crystal's structure and ground state.", "The gap in r²SCAN+rVV10 is typically 20 to 30% too narrow, by our tests."], "values": {"filled_shells": {"Cd 4d": {"electrons_per_atom": 10.0, "centre_eV": -6.61, "lower_mark_eV": -7.5, "upper_mark_eV": -5.2}, "C 2p": {"electrons_per_atom": 2.8, "centre_eV": -4.66, "lower_mark_eV": -9.0, "upper_mark_eV": -0.8}, "O 2p": {"electrons_per_atom": 4.6, "centre_eV": -3.44, "lower_mark_eV": -8.3, "upper_mark_eV": -0.8}, "N 2p": {"electrons_per_atom": 2.6, "centre_eV": -6.0, "lower_mark_eV": -8.8, "upper_mark_eV": -2.1}, "H 1s": {"electrons_per_atom": 0.6, "centre_eV": -5.66, "lower_mark_eV": -9.3, "upper_mark_eV": -2.5}, "S 3p": {"electrons_per_atom": 4.0, "centre_eV": -2.56, "lower_mark_eV": -6.5, "upper_mark_eV": -0.3}}, "shares_within_0.3_eV_of_the_valence_band_top_percent": {"C 2p": 53, "O 2p": 23, "S 3p": 16, "N 2p": 3, "H 1s": 2, "Cd 4d": 1, "the rest": 2}, "shares_within_0.3_eV_of_the_conduction_band_bottom_percent": {"N 2p": 52, "C 2p": 40, "O 2p": 2, "S 3p": 1, "H 1s": 1, "the rest": 4}, "shares_of_the_highest_filled_state_percent": {"C 2p": 71, "S 3p": 18, "O 2p": 4, "H 1s": 2, "N 2p": 2, "Cd 4d": 1, "the rest": 2}, "shares_of_the_lowest_empty_state_percent": {"N 2p": 52, "C 2p": 40, "O 2p": 2, "S 3p": 1, "H 1s": 1, "the rest": 4}}, "structure": {"cell": {"a": 7.39, "b": 30.304, "c": 8.011, "beta": 115.97}, "sites": [["Cd", "4a", -0.0008, 0.1749, -0.0029], ["C", "4a", 0.0266, 0.4708, 0.1742], ["C", "4a", 0.0735, 0.3603, 0.4559], ["C", "4a", 0.1215, 0.2878, 0.5457], ["C", "4a", 0.1504, 0.4421, 0.7609], ["C", "4a", 0.2185, 0.4833, 0.2001], ["C", "4a", 0.2454, 0.1015, 0.8798], ["C", "4a", 0.2802, 0.4732, 0.7445], ["C", "4a", 0.3158, 0.0798, 0.2422], ["C", "4a", 0.3806, 0.1409, 0.9452], ["C", "4a", 0.3958, 0.0019, 0.1883], ["C", "4a", 0.43, 0.2134, 0.0368], ["C", "4a", 0.4567, 0.0457, 0.2313], ["O", "4a", 0.0335, 0.134, 0.3614], ["O", "4a", 0.1419, 0.3365, 0.9086], ["O", "4a", 0.1732, 0.1926, 0.3107], ["O", "4a", 0.2082, 0.1783, 0.5886], ["O", "4a", 0.2664, 0.3786, 0.1531], ["O", "4a", 0.308, 0.3074, 0.1814], ["O", "4a", 0.4893, 0.2491, 0.4936], ["N", "4a", 0.1372, 0.1675, 0.4234], ["N", "4a", 0.1913, 0.3248, 0.5047], ["N", "4a", 0.2371, 0.3418, 0.0773], ["N", "4a", 0.3118, 0.1779, 0.9871], ["H", "4a", 0.1038, 0.2698, 0.0663], ["H", "4a", 0.133, 0.3902, 0.4239], ["H", "4a", 0.131, 0.1071, 0.7375], ["H", "4a", 0.2003, 0.4084, 0.7995], ["H", "4a", 0.2185, 0.2591, 0.5863], ["H", "4a", 0.2444, 0.0076, 0.6645], ["H", "4a", 0.2401, 0.0689, 0.3252], ["H", "4a", 0.3171, 0.459, 0.1842], ["H", "4a", 0.3324, 0.0722, 0.8821], ["H", "4a", 0.3737, 0.2434, 0.0712], ["H", "4a", 0.394, 0.1107, 0.2996], ["H", "4a", 0.3766, 0.2292, 0.4244], ["H", "4a", 0.43, 0.4633, 0.7665], ["H", "4a", 0.4798, 0.0632, 0.64], ["S", "4a", 0.1064, 0.0903, 0.0135]], "relaxed_in": "r²SCAN+rVV10", "starting_structure": "a measured one from the Crystallography Open Database"}, "ground_state": {"method": "r²SCAN+rVV10", "program": "our DFT code", "energy_above_hull_meV_per_atom": 421, "magnetic_order": "none"}, "run_times": {"this_property": ["Our DFT code, r²SCAN+rVV10 single point with density of states (78 atoms, 4×4×4 k-mesh, 648-point k-mesh for the density of states): 21 min on 16 vCPUs (AMD EPYC)."]}}